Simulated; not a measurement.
{"material": "amorphous H₃₅Si₃₀N₂₅O₁₀ at 2.206 g/cm³", "nominal_atomic_percent": {"H": 35.0, "N": 25.0, "O": 10.0, "Si": 30.0}, "how_its_cells_were_made": "Learned potentials (NEPs) cooled 6 melts of about 132 atoms (starting temperature 3500 to 4000 K) at 7.6 to 35 K/ps, at the stated density. Of several coolings of each, the amorphous one of lowest energy was annealed by the learned potential PET-MAD. The amorphous ones were 6 from the NEP fitted to PBEsol. VASP, in r²SCAN+rVV10 without spin, then relaxed each glass's atoms at 0 K. Springs hindered gas molecules from forming while it was hot, and O from bonding to C or H. The density is an input. So fast a quench leaves far more dangling bonds than a real film has, and the composition may really crystallise or unmix.", "remarks": ["Some of these results are doubtful; see the notes after them."], "cell": "Number 4 of 6. One cell's values scatter about the glass's.", "atoms_in_the_cell": {"H": 47, "N": 33, "O": 13, "Si": 40}, "structure": {"method": "A learned potential's quench, last relaxed in r²SCAN+rVV10 by our DFT code.", "cubic_cell_side_angstrom": 11.149, "positions_angstrom": {"H": [[8.35, 4.1, 2.09], [9.08, 7.08, 0.21], [10.22, 5.95, 3.45], [10.94, 9.4, 1.13], [9.6, 10.62, 6.93], [8.29, 1.89, 4.48], [6.67, 3.63, 5.8], [4.82, 10.15, 8.07], [0.37, 10.69, 3.54], [3.41, 10.1, 1.67], [6.1, 6.19, 1.61], [6.36, 8.52, 0.73], [9.02, 4.39, 9.24], [11.03, 8.03, 2.81], [8.56, 9.14, 8.77], [4.82, 10.1, 10.91], [3.53, 7.63, 9.31], [4.44, 0.84, 2.22], [7.25, 8.8, 4.59], [0.16, 4.68, 10.36], [9.61, 2.26, 0.14], [8.33, 1.52, 1.8], [10.04, 0.75, 4.37], [5.92, 9.98, 2.93], [1.68, 8.38, 8.18], [3.42, 7.62, 0.52], [6.24, 1.68, 2.95], [0.09, 9.04, 6.76], [6.49, 10.93, 1.0], [0.02, 3.64, 2.47], [6.13, 1.93, 9.1], [0.74, 11.08, 5.71], [3.44, 5.57, 0.43], [7.51, 0.12, 4.86], [9.12, 7.89, 1.92], [6.83, 4.76, 0.11], [6.33, 1.99, 0.55], [4.11, 7.96, 3.32], [9.98, 3.53, 4.85], [10.66, 8.04, 4.73], [0.68, 2.01, 4.39], [5.71, 8.09, 7.9], [2.02, 4.91, 8.8], [1.73, 8.47, 1.45], [10.44, 1.52, 2.29], [8.9, 8.56, 6.97], [6.34, 3.45, 8.5]], "N": [[4.9, 7.84, 3.95], [1.82, 1.19, 2.27], [1.38, 11.05, 8.14], [4.96, 5.58, 8.17], [5.26, 10.25, 5.47], [0.59, 0.79, 10.79], [3.77, 2.43, 4.11], [2.34, 9.67, 10.5], [1.12, 7.13, 10.24], [10.72, 6.89, 7.91], [1.94, 3.43, 0.69], [0.71, 5.95, 1.45], [7.16, 0.12, 7.42], [9.28, 0.46, 9.3], [3.49, 6.01, 5.63], [4.4, 3.58, 10.21], [9.11, 6.32, 5.78], [9.33, 2.05, 6.91], [10.93, 9.41, 9.55], [2.35, 4.66, 3.33], [3.31, 1.08, 11.12], [7.59, 4.04, 5.69], [5.17, 5.0, 3.77], [9.47, 6.35, 10.77], [7.82, 6.52, 8.26], [2.07, 5.25, 7.84], [7.35, 3.9, 2.04], [0.72, 5.88, 5.48], [6.28, 6.48, 5.92], [6.76, 5.21, 10.35], [5.42, 1.21, 9.25], [3.35, 0.94, 6.44], [8.65, 9.7, 0.15]], "O": [[5.8, 1.79, 5.8], [7.6, 6.0, 3.64], [4.02, 3.58, 6.64], [9.18, 10.24, 2.79], [0.99, 2.29, 6.89], [4.37, 3.61, 1.76], [2.06, 7.23, 3.58], [6.62, 9.94, 9.75], [10.63, 4.38, 7.27], [2.6, 9.48, 6.21], [3.09, 10.89, 4.06], [10.82, 2.65, 9.13], [2.78, 2.14, 8.78]], "Si": [[10.45, 6.58, 4.76], [2.64, 7.95, 10.45], [0.04, 6.01, 10.99], [5.61, 4.45, 9.32], [3.53, 4.1, 0.43], [7.66, 5.68, 5.25], [4.96, 6.38, 4.83], [1.13, 10.07, 6.72], [9.53, 9.26, 1.54], [10.0, 10.34, 4.25], [1.22, 4.39, 2.02], [0.44, 7.96, 8.9], [10.74, 2.81, 7.53], [6.45, 0.29, 5.86], [1.81, 1.66, 0.61], [10.29, 1.55, 10.19], [2.12, 1.33, 7.57], [1.11, 7.44, 2.27], [6.51, 5.26, 2.68], [8.31, 5.6, 9.68], [7.03, 2.21, 1.83], [4.22, 2.25, 5.75], [8.8, 2.86, 5.45], [3.52, 10.53, 0.26], [5.97, 10.88, 8.62], [8.84, 0.54, 7.62], [3.63, 5.12, 7.11], [0.53, 5.6, 7.15], [9.11, 7.14, 7.28], [3.92, 3.93, 3.3], [9.31, 9.91, 9.73], [4.02, 1.94, 9.82], [5.88, 9.21, 4.2], [3.32, 1.05, 3.13], [6.18, 6.72, 7.62], [2.14, 5.91, 4.56], [6.93, 9.78, 0.19], [1.06, 10.56, 9.78], [0.36, 1.14, 3.24], [3.59, 10.61, 5.59]]}}, "density": {"method": "It's an input.", "g_per_cm3": 2.21}, "pressure": {"method": "The static pressure at that density, in r²SCAN+rVV10 by our DFT code.", "known_error": "It was within 1.5 GPa of VASP's in 19 films. It depends on the quench, and isn't a prediction of a deposited film's stress.", "gpa": 2.3}, "thermal_conductivity": {"method": "Calculated by the harmonic theory of Allen and Feldman, in r²SCAN+rVV10 without spin, by our plane-wave PAW DFT code. That relaxed the cell's atoms again at its volume, to 0.003 eV/Å, and found its force constants by perturbation theory, at 500 eV and the k-point (¼, ¼, ¼). They were interpolated to 4×4×4 wavevectors, with the long-ranged forces of the Born charges. A mode's diffusivity sums its couplings to the others by the heat flux, and we gave that sum's delta function a Gaussian's standard deviation of 1.8 meV, which is four spacings of the lower half of the modes. The modes have Bose–Einstein statistics, and the structure is frozen at every temperature. Anharmonicity, the long free paths of sound waves, any electrons' heat and a film's interfaces are left out.", "known_error": "It failed its check, and can read far too low. For 17 films of silicon nitride, silicon and carbon at room temperature, it gave a median 0.7 of the measured value, and 0.4 to 1.0 for eight in ten. It told them apart no better than one constant does. Hydrogenated silicon came out at a third of the measured value, and a bulk diamond-like carbon at under a tenth. Three carbon films read 0.8 to 1.5 at room temperature, and 0.4 to 0.9 at 100 K.", "at_300_k_w_per_m_k": 0.725, "along_x_y_and_z_at_300_k_w_per_m_k": [0.811, 0.612, 0.754], "by_temperature_w_per_m_k": {"100 K": 0.337, "150 K": 0.48, "200 K": 0.583, "250 K": 0.663, "300 K": 0.725, "400 K": 0.816, "500 K": 0.875, "600 K": 0.915}}, "dielectric_response": {"method": "Perturbation theory in r²SCAN+rVV10 by our DFT code, on a shifted 2×2×2 mesh, with the ions' part from the harmonic modes at Γ. One soft mode can dominate that part in a cell.", "known_error": "These weren't checked against measurements, and defect levels in a quenched cell's gap can inflate them. In 16 cells the electronic constant was a median 7% above that of a method in VASP, and the static one 11%.", "electronic_dielectric_constant": 3.28, "static_dielectric_constant": 5.52, "mean_born_charges_e": {"H": -0.31, "N": -2.21, "O": -1.89, "Si": 2.81}}, "notes_on_the_results": {"remarks": ["The cells together hold free molecules, which a real film might lose: 1 H4Si."]}, "run_times": ["r²SCAN+rVV10 relaxation, perturbation theory with a field and Allen–Feldman sums in our DFT code (133 atoms): 989 s on 16 vCPUs (AMD EPYC)."]}